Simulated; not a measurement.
{"formula": "SrAu4Sn6", "space_group": "I-42m", "property": "orbital make-up of the electronic states", "method": {"name": "r²SCAN, with Löwdin's projections of the states", "program": "our DFT code", "known_error": "In our tests on 61 crystals, our DFT code and VASP agreed within 0.05 eV on a centre and 1 point on a share nine times in ten, but another choice of orbitals often changes a share by 10 to 60% of itself, and typically moves a centre by 0.1 eV, or by 0.3 for an early metal's d and 0.7 for a metal's p."}, "notes": ["Our DFT code projects the states on free atoms' orbitals, made orthogonal by Löwdin's method, and our own script averages over energy, so counts and shares are approximate.", "A shell's centre is the mean energy of the middle 80% of its filled states, over all its element's atoms, and its marks are the means around their 10% and 90% points. Its count includes its share of the bonds, so a formally empty shell has one too.", "Energies are from the Fermi level, and states are counted down to −12 eV, or −17 for Sn 5s and Sn 5p. A shell may have gaps between its marks, so its centre is a mean and needn't be a level. Weight in a distant band can pull a mark far out, and the centre too.", "Densities of states are of both spins, and are converged to about 5%, except beside narrow peaks and in dips. Those at the Fermi level are averaged over about 0.1 eV, so beside a steep edge they take in its tail.", "The rest of the states lies in shells that aren't named, such as most elements' outer s, or in no orbital, as between the atoms. Most metals' empty p shells aren't projected on, so their neighbours' counts and shares take in part of that weight.", "The empty d shell of Sr is projected on for the shares, and not for the counts.", "The d shell of Sr is wide enough to take in part of the neighbours' states, so its weight at the Fermi level can be too high.", "These states are calculated without spin–orbit coupling, which would split Au 5d and Sn 5p.", "The remaining notes are on the crystal's structure and ground state.", "r²SCAN puts grey tin, the reference for Sn, about 0.1 eV per atom too far below white tin, the metal (against the real difference in Mehl et al., arXiv:2010.07168). So a metal's formation energy can be about 0.1 eV too high for each Sn atom, as our fit to measured intermetallics also finds, with a wide scatter. That changes its energy above the hull only where elemental Sn is a competing phase."], "structure": {"cell": {"a": 7.604, "c": 9.903}, "sites": [["Sr", "2a", 0, 0, 0], ["Au", "8i", 0.2218, 0.2218, 0.3954], ["Sn", "4c", 0, 0.5, 0], ["Sn", "8i", 0.1438, 0.1438, 0.6659]], "relaxed_in": "r²SCAN", "starting_structure": "a calculated one from the Alexandria database"}, "values": {"filled_shells": {"Au 5d": {"electrons_per_atom": 9.6, "centre_eV": -5.06, "lower_mark_eV": -6.1, "upper_mark_eV": -3.9}, "Sn 5s": {"electrons_per_atom": 1.7, "centre_eV": -6.95, "lower_mark_eV": -9.7, "upper_mark_eV": -1.9}, "Sn 5p": {"electrons_per_atom": 2.7, "centre_eV": -3.02, "lower_mark_eV": -7.1, "upper_mark_eV": -0.5}}, "states_at_the_fermi_level_per_eV_per_atom": 0.28, "mean_states_per_eV_per_atom_in_ranges_from_the_fermi_level": {"−1.5 to 0 eV": 0.47, "−0.3 to 0 eV": 0.4, "0 to 0.3 eV": 0.37, "0 to 1.5 eV": 0.37}, "shares_at_the_fermi_level_percent": {"Sn 5p": 65, "Sn 5s": 9, "Au 5d": 7, "Sr 4d": 7, "the rest": 11}, "states_at_the_fermi_level_per_eV_per_atom_of_its_element": {"Sr 4d": 0.22, "Au 5d": 0.056, "Sn 5s": 0.048, "Sn 5p": 0.33}}, "ground_state": {"method": "r²SCAN", "program": "our DFT code", "energy_above_hull_meV_per_atom": 76, "magnetic_order": "none"}, "notes_on_the_results": {"notes": ["Within 1.5 eV of the Fermi level the density of states, per eV and atom and averaged over about 0.1 eV, is highest (0.61) at −0.90 eV. It stays above half of that from −2.33 to −0.03 eV, which reaches beyond those 1.5 eV. Within 1.5 eV of the Fermi level it is lowest (0.19) at +0.50 eV."]}, "run_times": {"this_property": ["Our DFT code, r²SCAN single point with density of states, 2 runs (11 atoms, 7×7×7 k-mesh, 12×12×12 k-mesh for the density of states): 48 to 57 s each on 16 vCPUs (AMD EPYC).", "Of these, the runs added for the analysis of the shells (methods run: r²SCAN) used 13 vCPU-minutes.", "Of these, the runs added for the analysis of the Fermi level (methods run: r²SCAN) used 15 vCPU-minutes.", "A calculation may also rest on runs that weren't added for it."]}}